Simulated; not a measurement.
{"formula": "LiNiPO4", "space_group": "Pnma", "property": "the optical frequencies, with the atoms that move in each", "method": {"name": "lattice dynamics at Γ, starting from the crystal as relaxed in LAK", "program": "VASP 6.6.1", "run_in": "LAK", "as_run": ["VASP calculated the vibrations at Γ from displacements in LAK, for the relaxed crystal, in its magnetic order."], "in_general": "The harmonic frequencies at the zone centre of the primitive cell are calculated in the ground state's own method and magnetic order, for a metal or an insulator. They leave out the longitudinal shift, anharmonicity and the rest of the zone, so they can't show that a crystal is stable. Against 15 or more crystals' measurements, r²SCAN's and HSE06's highest frequency was typically 2 or 3% off, more if soft. Our DFT code gives the force constants, or VASP the forces on displaced atoms, from which our own scripts take them. The scripts impose the crystal's symmetry and the acoustic sum rule, and find the modes."}, "notes": ["VASP calculated the vibrations at Γ from displacements in LAK, for the relaxed crystal, in its magnetic order."], "values": {"lowest_optical_vibration_at_Γ_in_cm⁻¹": 108, "highest_vibration_at_Γ_without_the_longitudinal_shift_in_cm⁻¹": 1134}, "structure": {"cell": {"a": 10.112, "b": 5.893, "c": 4.688}, "sites": [["Li", "4a", 0, 0, 0], ["Ni", "4c", 0.2246, 0.25, 0.482], ["P", "4c", 0.4067, 0.25, 0.9158], ["O", "4c", 0.0486, 0.25, 0.7037], ["O", "4c", 0.4018, 0.25, 0.2401], ["O", "8d", 0.1642, 0.543, 0.2751]], "relaxed_in": "LAK", "starting_structure": "a measured one from the Crystallography Open Database"}, "notes_on_the_results": {"notes": ["Optical vibrations at Γ in cm⁻¹, each with the element that has the largest share of its kinetic energy: 108 (52% Ni), 119 (59% Ni), 120 (41% O), 154 (51% O), 169 (69% Ni), 171 (63% Ni), 175 (75% O), 178 (43% O), 178 (86% Li), 183 (93% Li), 190 (81% Ni), 190 (45% O), 195 (84% O), 196 (87% Ni), 197 (67% Ni), 198 (46% Li), 222 (38% O), 229 (37% Ni), 232 (54% Li), 236 (43% O), 240 (63% O), 244 (46% Li), 245 (75% O), 247 (59% O), 252 (57% O), 254 (68% O), 257 (51% Li), 269 (53% O), 280 (42% O), 288 (47% O), 301 (92% O), 302 (68% Li), 306 (43% Ni), 306 (53% Ni), 314 (91% O), 319 (77% O), 320 (90% O), 338 (83% O), 344 (90% O), 355 (58% O), 359 (46% O), 416 (98% O), 432 (98% O), 447 (100% O), 453 (93% O), 459 (96% O), 466 (98% O), 466 (83% Li), 468 (80% Li), 495 (98% O), 506 (56% Li), 516 (78% O), 520 (76% Li), 542 (64% O), 545 (62% O), 571 (63% O), 574 (78% O), 575 (76% O), 584 (81% O), 586 (82% O), 591 (79% O), 632 (76% O), 637 (64% O), 647 (78% O), 649 (66% O), 929 (98% O), 930 (99% O), 934 (59% O), 935 (98% O), 935 (98% O), 942 (57% O), 960 (58% O), 968 (56% O), 998 (59% O), 1008 (58% O), 1017 (60% O), 1066 (56% O), 1066 (58% O), 1081 (58% O), 1091 (55% O), 1134 (56% O). In a polar crystal these are the transverse frequencies.", "Each element's frequency in cm⁻¹, if one of its atoms moved in every primitive cell, all in step, with the other atoms held, as a root mean square over sites and directions: Li 362, Ni 224, P 733 and O 593. The root mean square of all the frequencies at Γ, with the three acoustic ones as zero, is 551 cm⁻¹."]}, "run_times": {"this_calculation": ["VASP, LAK forces in one displaced cell for Γ phonons, 28 runs (28 atoms, 36 k-points, spin-polarised): 9.1 to 25 min each on 16 vCPUs, summing to 7.4 h."]}}